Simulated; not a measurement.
{"formula": "NiPdUO6", "space_group": "P4_2nm", "property": "band gap", "method": {"name": "HSE06, without phonons or spin–orbit coupling, but for the values that name the coupling", "program": "dft", "known_error": "In our tests on 44 magnetic insulators of 3d metals, HSE06 missed the measured gap, mostly an edge of absorption, by 0.7 eV on average, and was usually too wide."}, "notes": ["Whether the gap is direct is judged in the zone of the magnetic cell, which is twice as large as the crystal's primitive cell and folds its bands.", "That is with the moments along c, and is only an estimate, since a magnet's band edges may be other states in the two methods.", "The remaining notes are on the crystal's structure and ground state.", "r²SCAN+U can choose the wrong magnetic order, or give one to a crystal that really has none."], "values": {"band_gap_eV": 2.37, "gap_type": "indirect", "least_direct_gap_eV": 2.44, "band_gap_with_spin_orbit_eV": 2.29, "sizes_of_the_largest_moments_within_atomic_spheres_μB": {"Ni": 1.7}}, "structure": {"cell": {"a": 4.744, "c": 9.408}, "sites": [["Ni", "2a", 0, 0, 0], ["Pd", "2a", 0, 0, 0.3345], ["U", "2a", 0, 0, 0.6688], ["O", "4c", 0.1871, 0.1871, 0.1709], ["O", "4c", 0.1947, 0.1947, 0.4985], ["O", "4c", 0.2016, 0.2016, 0.8351]], "relaxed_in": "r²SCAN+U (U = 2.4 eV on Ni and 1 eV on uranium)", "starting_structure": "a calculated one from the Alexandria database"}, "ground_state": {"method": "r²SCAN+U", "program": "dft", "energy_above_hull_meV_per_atom": 20, "band_gap_eV": 1.37, "band_gap_with_spin_orbit_eV": 1.29, "magnetic_order": "antiferromagnetic"}, "notes_on_the_results": {"notes": ["The gap with spin–orbit coupling is HSE06's, less the 0.08 eV that the coupling takes from the gap in r²SCAN+U on this structure."]}, "run_times": {"this_property": ["HSE06 single point with band energies (36 atoms, 45 k-points, bands at 10 k-points, spin-polarised): 33 min on 32 vCPUs (Intel Xeon)."]}}